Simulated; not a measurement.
{"formula": "Zr3FeGe2", "space_group": "Pnma", "property": "plasma frequency and Fermi velocity", "method": {"name": "r²SCAN", "program": "The DFT code and BoltzTraP2 26.3.1", "known_error": "In our tests on 28 metals, its plasma frequencies missed the measured ones by 13% in the median and were mostly too high, most of all in the magnets Fe and FeSn, at 1.7 and 2.6 times the measured."}, "notes": ["BoltzTraP2 interpolated the bands from 225 irreducible k-points. The sums over the Fermi surface are at 300 K, without spin–orbit coupling. The plasma frequency is Drude's, unscreened. All electrons are taken to have one mean free path λ, which isn't calculated. Correlations that make electrons heavier are left out.", "These are the figures of the magnetic order that is given, and can change much with that order.", "The remaining notes are on the crystal's structure and ground state.", "r²SCAN puts the magnetic metals Cr, Fe and Co too low in energy beside many of their compounds, so one that has been made can seem unstable, most of all where that element is among its competing phases.", "r²SCAN can give a metal moments that are too large, or that the real one lacks, and can choose the wrong order."], "values": {"plasma_frequency_eV": 1.63, "rms_fermi_velocity_1e5_m_per_s": 2.07, "resistivity_times_mean_free_path_1e-16_ohm_m2": 40.3, "lowest_plasma_frequency_eV": 1.52, "highest_plasma_frequency_eV": 1.73, "resistivity_times_mean_free_path_along_best_axis_1e-16_ohm_m2": 35.8, "resistivity_times_mean_free_path_along_worst_axis_1e-16_ohm_m2": 45.4}, "structure": {"cell": {"a": 10.821, "b": 3.963, "c": 10.397}, "sites": [["Zr", "4c", 0.048, 0.25, 0.1268], ["Zr", "4c", 0.2175, 0.25, 0.8048], ["Zr", "4c", 0.3726, 0.25, 0.0679], ["Fe", "4c", 0.1328, 0.25, 0.3668], ["Ge", "4c", 0.3119, 0.25, 0.5106], ["Ge", "4c", 0.4852, 0.25, 0.816]], "relaxed_in": "r²SCAN", "starting_structure": "a guess, made by putting other elements into a known structure and scaling its cell"}, "ground_state": {"method": "r²SCAN", "program": "dft", "energy_above_hull_meV_per_atom": 104, "magnetic_order": "antiferromagnetic"}, "notes_on_the_results": {"notes": ["The plasma frequency is 1.73 eV along b, 1.64 along a and 1.52 along c, with a root mean square of 1.63. On their own k-mesh, these sums have 0.44 states per eV and atom at the Fermi level.", "The resistivity times λ is 35.8 × 10⁻¹⁶ Ω m² along b, 40.9 along a and 45.4 along c, with a harmonic mean of 40.3."]}, "run_times": {"this_property": ["r²SCAN single point with band energies, 5 runs (24 atoms, 216 k-points, spin-polarised): from 77 s (bands at 40 k-points) to 12 min (bands at 320 k-points) on 16 vCPUs, summing to 27 min.", "BoltzTraP2, band interpolation and Boltzmann transport, 3 runs (24 atoms): from 3 s (22 bands, 40 irreducible k-points) to 5 s (24 bands, 225 irreducible k-points) on 4 vCPUs (AMD EPYC), summing to 11 s.", "Together these used 7.1 vCPU-hours."]}}